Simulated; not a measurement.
{"material": "Nb₃Au₂ on Ge(110)", "family": "metallic compounds on silicon and germanium", "design": {"semiconductor": "Ge", "face": "(110)", "contact": "Nb3Au2"}, "name": "Nb₃Au₂ on Ge(110)", "semiconductor": "Ge", "semiconductor_face": "(110)", "contact": "Nb3Au2", "contact_structure": "relaxed from COD 1510447", "contact_space_group": "I4/mmm", "spin": "none, so any magnetic order is left out", "terminating_element": null, "segregated_element": null, "method": "Periodic cells of alternating semiconductor and contact, each with two interfaces and its own orientation of the contact, which takes the strain. The learned potential PET-MAD chose each cell's endings and arrangement. Our DFT code then relaxed all but the semiconductor's middle in r²SCAN (PAW, 480 eV). A barrier joins r²SCAN's Fermi level to the bulk's HSE06 band edges through the electrostatic potential in that middle, with spin–orbit coupling in the valence edge. It and the interface energy are means of the cell's two interfaces. The interface energy is against the bulk semiconductor and the strained contact, whose strain energy is the learned potential's, at the chemical potentials given, which are in the middle of any range that is left free, and against the pure element for any added atoms. That with no reservoir has each cell at the potentials that favour it least, of those that the two crystals allow. A relaxation has settled once its forces are under 0.12 eV/Å and the next step promises under 0.03 eV, or once they are under 0.35 eV/Å and two steps have gained under 0.03 eV.", "check_against_measurements": {"summary": "This method failed its comparison with measurements on such contacts. Against published barriers of 12 compound contacts on Si and Ge, half of them sputtered nitrides and most with one reading, it was 0.30 eV off (root mean square). The difference between two contacts was 0.36 eV off, which is worse than the 0.26 eV of predicting none, and had the right sign in only 7 of 18 pairs that differ by 0.2 eV or more. Three of the nitrides, including the worst miss, had an amorphous layer at the interface, which the calculation lacks, but it fails without them too. SiGe and interface energies are unchecked. So these values are this method's, and aren't known to be a real contact's.", "properties": {}}, "known_limit": "In the comparison with measurements, six of the seven contacts on Ge whose electron barriers were calculated under 0.35 eV measure 0.49 to 0.60 eV. So a low calculated electron barrier on Ge, or a high one for holes, is probably not a real contact's.", "notes": ["every interface is clean and at 0 K; the search lets the outer 3 to 4 Å of each crystal mix, which for a reactive metal can take up most or all of the contact, as that may be only 11 Å thick", "the search is short and can miss the lowest arrangement, and the barriers have no image lowering or band bending", "the k-mesh is shifted to leave out the zone's centre, so states at a band's very edge aren't sampled; a negative barrier means that the Fermi level lies in the band, and its size is rough", "VASP supplied the band edges' small steps from the k-mesh to the true extrema, and the spin–orbit shift"], "caution": "Some of these results are doubtful; see the notes after them.", "electron_barrier_eV": 0.54, "hole_barrier_eV": 0.11, "hse06_band_gap_eV": 0.65, "interface_energy_J_per_m2": 0.6, "interface_energy_with_no_reservoir_J_per_m2": 0.96, "values_are": "means over the cells", "cells_without_a_result": 0, "barrier_standard_error_eV": 0.1, "barrier_standard_error_is": "from the 0.14 eV by which such a contact's cells usually scatter", "chemical_potentials_against_the_elements_eV": {"Ge": 0.0, "Nb": -0.16, "Au": -0.24}, "cells": [{"contact_face": "(001)", "contact_strains_percent": [2.2, -3.7], "area_angstrom2": 68.3, "formula": "Au24Ge76Nb56", "electron_barrier_eV": 0.51, "hole_barrier_eV": 0.14, "interface_energy_J_per_m2": 0.67, "depth_of_the_deepest_atom_whose_bonding_differs_from_the_bulks_angstrom": 4.2, "k_mesh": [4, 4, 1], "largest_force_eV_per_angstrom": 0.109, "relaxation_settled": true, "thickest_mixed_layer_angstrom": 2.2, "contact_atoms": 80, "contact_atoms_over_3.6_angstrom_from_the_semiconductors": 54, "structure_from_the_learned_potential": {"lattice_angstrom": [[4.013, 5.676, 0.0], [-8.027, 5.676, 0.0], [-5.254, 0.132, 44.84]], "species": ["Nb", "Nb", "Nb", "Nb", "Nb", "Nb", "Nb", "Nb", "Nb", "Nb", "Nb", "Nb", "Nb", "Nb", "Nb", "Nb", "Nb", "Nb", "Ge", "Ge", "Ge", "Ge", "Ge", "Ge", "Ge", "Ge", "Ge", "Ge", "Ge", "Nb", "Ge", "Ge", "Ge", "Ge", "Ge", "Ge", "Ge", "Ge", "Ge", "Ge", "Ge", "Ge", "Ge", "Ge", "Ge", "Ge", "Ge", "Ge", "Ge", "Ge", "Ge", "Ge", "Ge", "Ge", "Ge", "Ge", "Ge", "Ge", "Ge", "Ge", "Ge", "Ge", "Ge", "Ge", "Ge", "Ge", "Ge", "Ge", "Ge", "Ge", "Ge", "Ge", "Ge", "Ge", "Ge", "Ge", "Ge", "Ge", "Ge", "Ge", "Ge", "Ge", "Ge", "Ge", "Ge", "Ge", "Nb", "Ge", "Ge", "Ge", "Ge", "Ge", "Ge", "Ge", "Ge", "Ge", "Nb", "Nb", "Nb", "Nb", "Nb", "Nb", "Nb", "Nb", "Nb", "Nb", "Nb", "Nb", "Nb", "Nb", "Nb", "Nb", "Nb", "Nb", "Au", "Au", "Au", "Au", "Au", "Au", "Au", "Au", "Au", "Au", "Au", "Au", "Nb", "Nb", "Nb", "Nb", "Nb", "Nb", "Nb", "Nb", "Nb", "Nb", "Nb", "Nb", "Nb", "Nb", "Nb", "Nb", "Nb", "Nb", "Au", "Au", "Au", "Au", "Au", "Au", "Au", "Au", "Au", "Au", "Au", "Au"], "cartesian_positions_angstrom": [[-2.82, 6.397, -16.181], [-0.818, 9.236, -16.168], [1.869, 7.343, -16.135], [-0.136, 4.502, -16.134], [-5.508, 8.298, -16.133], [-3.502, 11.127, -16.125], [-0.469, 6.864, -14.634], [-5.175, 5.931, -14.639], [-2.477, 4.04, -14.608], [-3.167, 8.773, -14.59], [2.192, 4.988, -14.567], [0.19, 2.142, -14.566], [-2.811, 6.404, -13.043], [-0.826, 9.221, -13.026], [1.845, 7.388, -12.875], [-0.164, 4.544, -12.888], [-5.485, 8.268, -12.887], [-3.503, 11.103, -12.872], [-5.075, 5.872, -11.925], [-0.59, 6.972, -11.836], [0.183, 2.198, -11.808], [2.176, 4.918, -11.811], [-2.512, 4.065, -11.769], [-3.139, 8.692, -11.74], [0.245, 5.39, -10.14], [-6.052, 7.313, -10.061], [1.921, 7.247, -10.034], [-3.246, 5.748, -10.004], [3.884, 5.735, -9.969], [-1.929, 10.121, -9.941], [-2.117, 7.984, -8.38], [-2.098, 2.884, -7.975], [-6.01, 8.6, -7.961], [-0.055, 4.23, -7.989], [-4.108, 4.276, -8.05], [-3.889, 9.824, -7.956], [-2.007, 7.095, -6.02], [-6.02, 7.095, -6.02], [2.007, 7.095, -6.02], [-4.013, 5.676, -6.02], [-8.027, 5.676, -6.02], [0.0, 5.676, -6.02], [-4.013, 4.257, -4.013], [-4.013, 9.932, -4.013], [0.0, 4.257, -4.013], [-2.007, 8.514, -4.013], [-6.02, 8.514, -4.013], [-2.007, 2.838, -4.013], [-2.007, 7.095, -2.007], [-6.02, 7.095, -2.007], [2.007, 7.095, -2.007], [-4.013, 5.676, -2.007], [-8.027, 5.676, -2.007], [0.0, 5.676, -2.007], [-4.013, 4.257, 0.0], [-4.013, 9.932, 0.0], [0.0, 4.257, 0.0], [-2.007, 8.514, 0.0], [-6.02, 8.514, 0.0], [-2.007, 2.838, 0.0], [-2.007, 7.095, 2.007], [-6.02, 7.095, 2.007], [2.007, 7.095, 2.007], [-4.013, 5.676, 2.007], [-8.027, 5.676, 2.007], [0.0, 5.676, 2.007], [-4.013, 4.257, 4.013], [-4.013, 9.932, 4.013], [0.0, 4.257, 4.013], [-2.007, 8.514, 4.013], [-6.02, 8.514, 4.013], [-2.007, 2.838, 4.013], [-2.007, 7.095, 6.02], [-6.02, 7.095, 6.02], [2.007, 7.095, 6.02], [-4.013, 5.676, 6.02], [-8.027, 5.676, 6.02], [0.0, 5.676, 6.02], [-2.082, 2.975, 7.84], [-6.025, 8.43, 8.043], [-1.959, 8.557, 8.051], [-4.049, 9.819, 7.917], [0.061, 4.268, 8.054], [-4.151, 4.655, 8.408], [-1.814, 1.57, 10.066], [-5.676, 6.554, 9.585], [-1.844, 4.24, 10.062], [-0.038, 6.078, 10.037], [0.106, -0.096, 9.861], [-2.45, 7.041, 10.035], [-0.258, 3.184, 11.934], [-3.773, 9.892, 11.974], [-1.055, 8.02, 11.955], [-3.2, 5.132, 12.033], [1.675, 5.908, 12.166], [-5.698, 6.999, 12.012], [-0.744, 5.55, 13.021], [-2.685, 2.716, 12.988], [-3.368, 7.529, 13.112], [-0.025, 0.872, 13.257], [1.976, 3.64, 13.247], [-5.44, 4.626, 13.22], [-0.407, 3.219, 14.779], [-1.055, 7.927, 14.76], [-3.052, 5.098, 14.779], [1.606, 6.071, 14.852], [-3.726, 9.842, 14.838], [-5.719, 6.995, 14.842], [-2.734, 2.748, 16.325], [-0.735, 5.58, 16.312], [1.953, 3.686, 16.384], [-3.386, 7.471, 16.356], [-0.059, 0.857, 16.392], [-5.395, 4.625, 16.363], [-5.726, 6.989, 17.896], [-3.053, 5.103, 17.874], [-0.402, 3.228, 17.872], [-3.725, 9.832, 17.894], [-1.042, 7.931, 17.866], [1.6, 6.059, 17.891], [-3.384, 7.466, 19.443], [-0.725, 5.577, 19.452], [1.949, 3.686, 19.441], [-5.394, 4.621, 19.442], [-2.728, 2.743, 19.449], [-0.056, 0.854, 19.44], [-5.735, 6.996, 20.97], [-3.062, 5.107, 20.975], [-0.385, 3.214, 20.977], [-3.731, 9.837, 20.97], [-1.053, 7.943, 20.976], [1.622, 6.052, 20.976], [-0.05, 0.853, 22.525], [-5.402, 4.636, 22.523], [-2.725, 2.745, 22.526], [1.957, 3.69, 22.525], [-3.395, 7.476, 22.523], [-0.719, 5.582, 22.526], [-5.737, 7.002, 24.076], [-3.063, 5.111, 24.074], [-0.385, 3.218, 24.078], [-3.731, 9.841, 24.076], [-1.054, 7.948, 24.074], [1.621, 6.057, 24.079], [-0.05, 0.853, 25.605], [-5.397, 4.63, 25.598], [-2.73, 2.75, 25.599], [1.956, 3.69, 25.605], [-3.387, 7.472, 25.596], [-0.726, 5.583, 25.597], [-5.721, 6.994, 27.151], [-3.059, 5.111, 27.17], [-0.395, 3.224, 27.166], [-3.718, 9.83, 27.16], [-1.051, 7.943, 27.171], [1.608, 6.062, 27.152]]}, "structure_relaxed_in_r2scan": {"lattice_angstrom": [[4.013, 5.676, 0.0], [-8.027, 5.676, 0.0], [-5.228, 0.135, 44.759]], "species": ["Nb", "Nb", "Nb", "Nb", "Nb", "Nb", "Nb", "Nb", "Nb", "Nb", "Nb", "Nb", "Nb", "Nb", "Nb", "Nb", "Nb", "Nb", "Ge", "Ge", "Ge", "Ge", "Ge", "Ge", "Ge", "Ge", "Ge", "Ge", "Ge", "Nb", "Ge", "Ge", "Ge", "Ge", "Ge", "Ge", "Ge", "Ge", "Ge", "Ge", "Ge", "Ge", "Ge", "Ge", "Ge", "Ge", "Ge", "Ge", "Ge", "Ge", "Ge", "Ge", "Ge", "Ge", "Ge", "Ge", "Ge", "Ge", "Ge", "Ge", "Ge", "Ge", "Ge", "Ge", "Ge", "Ge", "Ge", "Ge", "Ge", "Ge", "Ge", "Ge", "Ge", "Ge", "Ge", "Ge", "Ge", "Ge", "Ge", "Ge", "Ge", "Ge", "Ge", "Ge", "Ge", "Ge", "Nb", "Ge", "Ge", "Ge", "Ge", "Ge", "Ge", "Ge", "Ge", "Ge", "Nb", "Nb", "Nb", "Nb", "Nb", "Nb", "Nb", "Nb", "Nb", "Nb", "Nb", "Nb", "Nb", "Nb", "Nb", "Nb", "Nb", "Nb", "Au", "Au", "Au", "Au", "Au", "Au", "Au", "Au", "Au", "Au", "Au", "Au", "Nb", "Nb", "Nb", "Nb", "Nb", "Nb", "Nb", "Nb", "Nb", "Nb", "Nb", "Nb", "Nb", "Nb", "Nb", "Nb", "Nb", "Nb", "Au", "Au", "Au", "Au", "Au", "Au", "Au", "Au", "Au", "Au", "Au", "Au"], "cartesian_positions_angstrom": [[-2.845, 6.382, -16.125], [-0.845, 9.222, -16.089], [1.837, 7.323, -16.078], [-0.161, 4.504, -16.083], [-5.52, 8.27, -16.085], [-3.524, 11.117, -16.086], [-0.506, 6.845, -14.59], [-5.201, 5.902, -14.583], [-2.508, 4.003, -14.564], [-3.191, 8.758, -14.558], [2.169, 4.966, -14.549], [0.158, 2.11, -14.542], [-2.842, 6.349, -13.058], [-0.854, 9.209, -13.022], [1.812, 7.312, -12.874], [-0.17, 4.546, -12.96], [-5.522, 8.222, -12.962], [-3.536, 11.085, -12.872], [-5.067, 5.882, -11.814], [-0.662, 6.954, -11.759], [0.141, 2.232, -11.771], [2.15, 4.815, -11.756], [-2.475, 3.973, -11.715], [-3.19, 8.651, -11.698], [0.25, 5.388, -10.136], [-6.167, 7.319, -10.066], [1.912, 7.212, -10.01], [-3.055, 5.679, -10.02], [3.855, 5.69, -9.967], [-1.974, 10.078, -9.946], [-2.056, 8.056, -8.313], [-2.114, 2.864, -7.973], [-5.994, 8.6, -7.977], [-0.068, 4.213, -7.982], [-4.078, 4.305, -8.054], [-3.877, 9.829, -7.935], [-2.007, 7.095, -6.02], [-6.02, 7.095, -6.02], [2.007, 7.095, -6.02], [-4.013, 5.676, -6.02], [-8.027, 5.676, -6.02], [0.0, 5.676, -6.02], [-4.013, 4.257, -4.013], [-4.013, 9.932, -4.013], [0.0, 4.257, -4.013], [-2.007, 8.514, -4.013], [-6.02, 8.514, -4.013], [-2.007, 2.838, -4.013], [-2.007, 7.095, -2.007], [-6.02, 7.095, -2.007], [2.007, 7.095, -2.007], [-4.013, 5.676, -2.007], [-8.027, 5.676, -2.007], [0.0, 5.676, -2.007], [-4.013, 4.257, 0.0], [-4.013, 9.932, 0.0], [0.0, 4.257, 0.0], [-2.007, 8.514, 0.0], [-6.02, 8.514, 0.0], [-2.007, 2.838, 0.0], [-2.007, 7.095, 2.007], [-6.02, 7.095, 2.007], [2.007, 7.095, 2.007], [-4.013, 5.676, 2.007], [-8.027, 5.676, 2.007], [0.0, 5.676, 2.007], [-4.013, 4.257, 4.013], [-4.013, 9.932, 4.013], [0.0, 4.257, 4.013], [-2.007, 8.514, 4.013], [-6.02, 8.514, 4.013], [-2.007, 2.838, 4.013], [-2.007, 7.095, 6.02], [-6.02, 7.095, 6.02], [2.007, 7.095, 6.02], [-4.013, 5.676, 6.02], [-8.027, 5.676, 6.02], [0.0, 5.676, 6.02], [-2.045, 2.947, 7.864], [-6.036, 8.444, 8.027], [-1.966, 8.562, 8.058], [-4.054, 9.81, 7.877], [0.064, 4.283, 8.052], [-4.223, 4.697, 8.428], [-1.772, 1.531, 10.197], [-5.72, 6.577, 9.565], [-1.927, 4.176, 10.04], [-0.032, 5.941, 10.056], [0.1, -0.128, 9.815], [-2.397, 7.077, 10.093], [-0.191, 3.175, 11.933], [-3.762, 9.923, 11.936], [-0.972, 8.012, 11.953], [-3.168, 5.159, 12.031], [1.697, 5.864, 12.205], [-5.669, 7.002, 11.967], [-0.715, 5.536, 13.099], [-2.636, 2.714, 13.028], [-3.325, 7.566, 13.101], [-0.005, 0.875, 13.335], [2.022, 3.628, 13.333], [-5.4, 4.644, 13.224], [-0.37, 3.214, 14.813], [-1.03, 7.932, 14.749], [-3.043, 5.105, 14.769], [1.63, 6.069, 14.88], [-3.692, 9.857, 14.828], [-5.696, 6.992, 14.832], [-2.71, 2.744, 16.332], [-0.733, 5.571, 16.305], [1.982, 3.663, 16.394], [-3.364, 7.483, 16.33], [-0.037, 0.858, 16.405], [-5.376, 4.626, 16.329], [-5.698, 6.977, 17.87], [-3.053, 5.111, 17.835], [-0.376, 3.23, 17.866], [-3.698, 9.83, 17.868], [-1.032, 7.936, 17.834], [1.615, 6.047, 17.866], [-3.368, 7.464, 19.443], [-0.72, 5.58, 19.442], [1.973, 3.683, 19.449], [-5.38, 4.618, 19.444], [-2.716, 2.743, 19.437], [-0.039, 0.849, 19.445], [-5.721, 6.988, 20.973], [-3.052, 5.1, 20.973], [-0.377, 3.215, 20.97], [-3.714, 9.83, 20.976], [-1.038, 7.94, 20.966], [1.628, 6.052, 20.971], [-0.042, 0.843, 22.506], [-5.395, 4.629, 22.509], [-2.719, 2.736, 22.506], [1.965, 3.683, 22.507], [-3.386, 7.467, 22.508], [-0.711, 5.575, 22.506], [-5.732, 6.993, 24.042], [-3.056, 5.102, 24.04], [-0.379, 3.21, 24.038], [-3.723, 9.831, 24.04], [-1.05, 7.94, 24.04], [1.624, 6.051, 24.038], [-0.052, 0.844, 25.569], [-5.396, 4.623, 25.565], [-2.724, 2.736, 25.564], [1.961, 3.684, 25.563], [-3.384, 7.463, 25.569], [-0.72, 5.579, 25.567], [-5.725, 6.993, 27.139], [-3.058, 5.096, 27.159], [-0.388, 3.217, 27.15], [-3.72, 9.821, 27.156], [-1.048, 7.945, 27.167], [1.611, 6.043, 27.149]]}}, {"contact_face": "(001)", "contact_strains_percent": [4.5, -5.8], "area_angstrom2": 91.1, "formula": "Au32Ge104Nb72", "electron_barrier_eV": 0.57, "hole_barrier_eV": 0.08, "interface_energy_J_per_m2": 0.52, "k_mesh": [4, 2, 1], "largest_force_eV_per_angstrom": 0.117, "relaxation_settled": true, "thickest_mixed_layer_angstrom": 0.0, "contact_atoms": 104, "contact_atoms_over_3.6_angstrom_from_the_semiconductors": 72, "structure_from_the_learned_potential": {"lattice_angstrom": [[4.013, 5.676, 0.0], [-12.04, 5.676, 0.0], [1.998, 2.844, 45.993]], "species": ["Nb", "Nb", "Nb", "Nb", "Nb", "Nb", "Nb", "Nb", "Nb", "Nb", "Nb", "Nb", "Nb", "Nb", "Nb", "Nb", "Nb", "Nb", "Nb", "Nb", "Nb", "Nb", "Nb", "Nb", "Ge", "Ge", "Ge", "Ge", "Ge", "Ge", "Ge", "Ge", "Ge", "Ge", "Ge", "Ge", "Ge", "Ge", "Ge", "Ge", "Ge", "Ge", "Ge", "Ge", "Ge", "Ge", "Ge", "Ge", "Ge", "Ge", "Ge", "Ge", "Ge", "Ge", "Ge", "Ge", "Ge", "Ge", "Ge", "Ge", "Ge", "Ge", "Ge", "Ge", "Ge", "Ge", "Ge", "Ge", "Ge", "Ge", "Ge", "Ge", "Ge", "Ge", "Ge", "Ge", "Ge", "Ge", "Ge", "Ge", "Ge", "Ge", "Ge", "Ge", "Ge", "Ge", "Ge", "Ge", "Ge", "Ge", "Ge", "Ge", "Ge", "Ge", "Ge", "Ge", "Ge", "Ge", "Ge", "Ge", "Ge", "Ge", "Ge", "Ge", "Ge", "Ge", "Ge", "Ge", "Ge", "Ge", "Ge", "Ge", "Ge", "Ge", "Ge", "Ge", "Ge", "Ge", "Ge", "Ge", "Ge", "Ge", "Ge", "Ge", "Ge", "Ge", "Ge", "Ge", "Nb", "Nb", "Nb", "Nb", "Nb", "Nb", "Nb", "Nb", "Nb", "Nb", "Nb", "Nb", "Nb", "Nb", "Nb", "Nb", "Nb", "Nb", "Nb", "Nb", "Nb", "Nb", "Nb", "Nb", "Au", "Au", "Au", "Au", "Au", "Au", "Au", "Au", "Au", "Au", "Au", "Au", "Au", "Au", "Au", "Au", "Nb", "Nb", "Nb", "Nb", "Nb", "Nb", "Nb", "Nb", "Nb", "Nb", "Nb", "Nb", "Nb", "Nb", "Nb", "Nb", "Nb", "Nb", "Nb", "Nb", "Nb", "Nb", "Nb", "Nb", "Au", "Au", "Au", "Au", "Au", "Au", "Au", "Au", "Au", "Au", "Au", "Au", "Au", "Au", "Au", "Au"], "cartesian_positions_angstrom": [[-9.021, 6.389, -16.787], [-1.998, 4.966, -16.762], [-7.014, 9.226, -16.773], [-4.492, 7.11, -16.766], [-6.502, 4.269, -16.766], [-4.001, 2.13, -16.761], [0.501, 2.83, -16.761], [2.505, 5.664, -16.76], [-6.742, 6.773, -15.243], [-11.3, 6.013, -15.239], [-4.249, 4.637, -15.205], [-2.242, 7.478, -15.206], [-4.742, 9.608, -15.208], [0.253, 5.304, -15.202], [-1.754, 2.469, -15.201], [-9.286, 8.854, -15.205], [-9.019, 6.393, -13.649], [-2.011, 4.983, -13.609], [-3.993, 2.125, -13.608], [-6.498, 4.331, -13.582], [-4.473, 7.165, -13.59], [-7.01, 9.23, -13.585], [0.498, 2.778, -13.57], [2.486, 5.617, -13.579], [-6.757, 6.84, -12.45], [-11.275, 5.94, -12.448], [0.237, 5.232, -12.362], [-2.228, 7.555, -12.364], [-4.236, 4.603, -12.334], [-1.767, 2.508, -12.331], [-9.27, 8.787, -12.287], [-4.745, 9.677, -12.285], [-9.837, 7.359, -10.11], [-8.218, 5.414, -10.1], [0.109, 0.315, -10.034], [-6.129, 6.784, -10.034], [-1.978, 1.614, -10.018], [-4.041, 5.49, -10.017], [-2.075, 6.988, -9.979], [0.071, 5.79, -9.976], [-6.091, 8.417, -8.107], [-7.955, 10.03, -8.108], [-2.069, 8.486, -8.032], [0.068, 4.286, -8.033], [-9.935, 8.6, -7.996], [-8.122, 4.168, -7.994], [-1.966, 2.915, -7.972], [-4.048, 4.184, -7.975], [-6.02, 7.095, -6.02], [-2.007, 7.095, -6.02], [-10.033, 7.095, -6.02], [-2.007, 1.419, -6.02], [-8.027, 5.676, -6.02], [-4.013, 5.676, -6.02], [0.0, 0.0, -6.02], [0.0, 5.676, -6.02], [-8.027, 4.257, -4.013], [-4.013, 4.257, -4.013], [-8.027, 9.932, -4.013], [0.0, 4.257, -4.013], [-6.02, 8.514, -4.013], [-6.02, 2.838, -4.013], [2.007, 2.838, -4.013], [-2.007, 2.838, -4.013], [-6.02, 7.095, -2.007], [-2.007, 7.095, -2.007], [-10.033, 7.095, -2.007], [-2.007, 1.419, -2.007], [-8.027, 5.676, -2.007], [-4.013, 5.676, -2.007], [0.0, 0.0, -2.007], [0.0, 5.676, -2.007], [-8.027, 4.257, 0.0], [-4.013, 4.257, 0.0], [-8.027, 9.932, 0.0], [0.0, 4.257, 0.0], [-6.02, 8.514, 0.0], [-6.02, 2.838, 0.0], [2.007, 2.838, 0.0], [-2.007, 2.838, 0.0], [-6.02, 7.095, 2.007], [-2.007, 7.095, 2.007], [-10.033, 7.095, 2.007], [-2.007, 1.419, 2.007], [-8.027, 5.676, 2.007], [-4.013, 5.676, 2.007], [0.0, 0.0, 2.007], [0.0, 5.676, 2.007], [-8.027, 4.257, 4.013], [-4.013, 4.257, 4.013], [-8.027, 9.932, 4.013], [0.0, 4.257, 4.013], [-6.02, 8.514, 4.013], [-6.02, 2.838, 4.013], [2.007, 2.838, 4.013], [-2.007, 2.838, 4.013], [-6.02, 7.095, 6.02], [-2.007, 7.095, 6.02], [-10.033, 7.095, 6.02], [-2.007, 1.419, 6.02], [-8.027, 5.676, 6.02], [-4.013, 5.676, 6.02], [0.0, 0.0, 6.02], [0.0, 5.676, 6.02], [-4.054, 4.18, 7.972], [-1.971, 2.912, 7.972], [-8.128, 4.164, 7.994], [-9.937, 8.603, 7.994], [0.064, 4.283, 8.032], [-2.074, 8.483, 8.032], [-7.955, 10.03, 8.108], [-6.095, 8.414, 8.109], [0.067, 5.782, 9.979], [-2.077, 6.98, 9.977], [-4.042, 5.48, 10.017], [-1.981, 1.606, 10.015], [0.11, 0.317, 10.033], [-6.13, 6.773, 10.033], [-8.224, 5.409, 10.101], [-9.837, 7.36, 10.104], [-4.762, 9.667, 12.279], [-9.287, 8.775, 12.28], [-1.778, 2.496, 12.328], [-4.249, 4.591, 12.33], [0.226, 5.224, 12.362], [-2.24, 7.54, 12.362], [-11.29, 5.932, 12.444], [-6.775, 6.831, 12.447], [-7.027, 9.221, 13.576], [-4.488, 7.159, 13.579], [-6.514, 4.322, 13.571], [0.484, 2.772, 13.567], [2.473, 5.609, 13.58], [-4.006, 2.119, 13.603], [-9.034, 6.384, 13.648], [-2.024, 4.975, 13.606], [-4.757, 9.601, 15.203], [-9.299, 8.849, 15.203], [-2.256, 7.475, 15.2], [-4.263, 4.633, 15.2], [-1.766, 2.467, 15.199], [0.241, 5.301, 15.201], [-6.754, 6.768, 15.237], [-11.314, 6.008, 15.236], [-6.515, 4.267, 16.76], [-4.505, 7.109, 16.759], [0.489, 2.829, 16.759], [-7.026, 9.224, 16.769], [2.492, 5.664, 16.76], [-2.011, 4.966, 16.758], [-4.014, 2.13, 16.758], [-9.033, 6.386, 16.782], [-6.764, 6.738, 18.309], [-9.287, 8.866, 18.298], [0.243, 5.314, 18.3], [-2.252, 7.45, 18.3], [-4.762, 9.575, 18.298], [-11.298, 6.026, 18.31], [-1.759, 2.476, 18.299], [-4.263, 4.613, 18.299], [-9.03, 6.382, 19.896], [0.5, 2.833, 19.899], [-2.009, 4.962, 19.9], [-4.509, 7.095, 19.901], [-7.024, 9.219, 19.896], [2.502, 5.669, 19.901], [-4.012, 2.126, 19.9], [-6.52, 4.254, 19.899], [-6.772, 6.74, 21.446], [-9.28, 8.867, 21.446], [0.248, 5.319, 21.447], [-2.256, 7.45, 21.448], [-4.766, 9.578, 21.446], [-11.288, 6.029, 21.445], [-1.756, 2.482, 21.446], [-4.265, 4.612, 21.447], [-4.514, 7.103, 22.995], [-7.023, 9.23, 22.995], [2.508, 5.682, 22.994], [-4.013, 2.136, 22.994], [-6.521, 4.265, 22.995], [-9.03, 6.393, 22.994], [0.502, 2.844, 22.994], [-2.006, 4.974, 22.994], [-6.774, 6.75, 24.544], [-9.283, 8.876, 24.544], [0.25, 5.329, 24.542], [-2.258, 7.459, 24.543], [-4.766, 9.587, 24.545], [-11.288, 6.038, 24.544], [-1.759, 2.49, 24.542], [-4.262, 4.621, 24.542], [-4.513, 7.101, 26.086], [-7.024, 9.229, 26.088], [2.506, 5.68, 26.085], [-4.013, 2.133, 26.085], [-6.514, 4.266, 26.084], [-9.03, 6.391, 26.089], [0.496, 2.84, 26.084], [-2.004, 4.972, 26.084], [-6.767, 6.746, 27.686], [-9.291, 8.873, 27.676], [0.25, 5.321, 27.687], [-2.253, 7.458, 27.685], [-4.756, 9.585, 27.673], [-11.293, 6.037, 27.687], [-1.761, 2.484, 27.686], [-4.255, 4.62, 27.684]]}, "structure_relaxed_in_r2scan": {"lattice_angstrom": [[4.013, 5.676, 0.0], [-12.04, 5.676, 0.0], [1.997, 2.84, 45.938]], "species": ["Nb", "Nb", "Nb", "Nb", "Nb", "Nb", "Nb", "Nb", "Nb", "Nb", "Nb", "Nb", "Nb", "Nb", "Nb", "Nb", "Nb", "Nb", "Nb", "Nb", "Nb", "Nb", "Nb", "Nb", "Ge", "Ge", "Ge", "Ge", "Ge", "Ge", "Ge", "Ge", "Ge", "Ge", "Ge", "Ge", "Ge", "Ge", "Ge", "Ge", "Ge", "Ge", "Ge", "Ge", "Ge", "Ge", "Ge", "Ge", "Ge", "Ge", "Ge", "Ge", "Ge", "Ge", "Ge", "Ge", "Ge", "Ge", "Ge", "Ge", "Ge", "Ge", "Ge", "Ge", "Ge", "Ge", "Ge", "Ge", "Ge", "Ge", "Ge", "Ge", "Ge", "Ge", "Ge", "Ge", "Ge", "Ge", "Ge", "Ge", "Ge", "Ge", "Ge", "Ge", "Ge", "Ge", "Ge", "Ge", "Ge", "Ge", "Ge", "Ge", "Ge", "Ge", "Ge", "Ge", "Ge", "Ge", "Ge", "Ge", "Ge", "Ge", "Ge", "Ge", "Ge", "Ge", "Ge", "Ge", "Ge", "Ge", "Ge", "Ge", "Ge", "Ge", "Ge", "Ge", "Ge", "Ge", "Ge", "Ge", "Ge", "Ge", "Ge", "Ge", "Ge", "Ge", "Ge", "Ge", "Nb", "Nb", "Nb", "Nb", "Nb", "Nb", "Nb", "Nb", "Nb", "Nb", "Nb", "Nb", "Nb", "Nb", "Nb", "Nb", "Nb", "Nb", "Nb", "Nb", "Nb", "Nb", "Nb", "Nb", "Au", "Au", "Au", "Au", "Au", "Au", "Au", "Au", "Au", "Au", "Au", "Au", "Au", "Au", "Au", "Au", "Nb", "Nb", "Nb", "Nb", "Nb", "Nb", "Nb", "Nb", "Nb", "Nb", "Nb", "Nb", "Nb", "Nb", "Nb", "Nb", "Nb", "Nb", "Nb", "Nb", "Nb", "Nb", "Nb", "Nb", "Au", "Au", "Au", "Au", "Au", "Au", "Au", "Au", "Au", "Au", "Au", "Au", "Au", "Au", "Au", "Au"], "cartesian_positions_angstrom": [[-9.021, 6.388, -16.79], [-2.005, 4.978, -16.763], [-7.015, 9.226, -16.75], [-4.495, 7.112, -16.732], [-6.498, 4.269, -16.746], [-3.997, 2.123, -16.763], [0.495, 2.833, -16.741], [2.505, 5.665, -16.727], [-6.722, 6.781, -15.239], [-11.321, 5.998, -15.238], [-4.242, 4.641, -15.201], [-2.244, 7.474, -15.204], [-4.735, 9.61, -15.198], [0.253, 5.304, -15.202], [-1.761, 2.461, -15.196], [-9.296, 8.843, -15.194], [-9.02, 6.388, -13.766], [-2.005, 4.985, -13.683], [-4.002, 2.117, -13.684], [-6.476, 4.33, -13.637], [-4.477, 7.174, -13.607], [-7.014, 9.227, -13.626], [0.472, 2.773, -13.628], [2.487, 5.603, -13.597], [-6.78, 6.822, -12.436], [-11.258, 5.957, -12.438], [0.223, 5.228, -12.345], [-2.218, 7.557, -12.345], [-4.207, 4.554, -12.296], [-1.802, 2.551, -12.295], [-9.287, 8.741, -12.229], [-4.738, 9.708, -12.232], [-9.817, 7.372, -10.064], [-8.24, 5.4, -10.063], [0.117, 0.35, -10.043], [-6.136, 6.746, -10.037], [-1.983, 1.605, -10.0], [-4.034, 5.496, -9.998], [-2.073, 6.984, -9.967], [0.069, 5.792, -9.967], [-6.098, 8.407, -8.106], [-7.947, 10.041, -8.107], [-2.065, 8.485, -8.022], [0.061, 4.288, -8.023], [-9.937, 8.61, -7.97], [-8.121, 4.162, -7.97], [-1.97, 2.905, -7.96], [-4.047, 4.192, -7.961], [-6.02, 7.095, -6.02], [-2.007, 7.095, -6.02], [-10.033, 7.095, -6.02], [-2.007, 1.419, -6.02], [-8.027, 5.676, -6.02], [-4.013, 5.676, -6.02], [0.0, 0.0, -6.02], [0.0, 5.676, -6.02], [-8.027, 4.257, -4.013], [-4.013, 4.257, -4.013], [-8.027, 9.932, -4.013], [0.0, 4.257, -4.013], [-6.02, 8.514, -4.013], [-6.02, 2.838, -4.013], [2.007, 2.838, -4.013], [-2.007, 2.838, -4.013], [-6.02, 7.095, -2.007], [-2.007, 7.095, -2.007], [-10.033, 7.095, -2.007], [-2.007, 1.419, -2.007], [-8.027, 5.676, -2.007], [-4.013, 5.676, -2.007], [0.0, 0.0, -2.007], [0.0, 5.676, -2.007], [-8.027, 4.257, 0.0], [-4.013, 4.257, 0.0], [-8.027, 9.932, 0.0], [0.0, 4.257, 0.0], [-6.02, 8.514, 0.0], [-6.02, 2.838, 0.0], [2.007, 2.838, 0.0], [-2.007, 2.838, 0.0], [-6.02, 7.095, 2.007], [-2.007, 7.095, 2.007], [-10.033, 7.095, 2.007], [-2.007, 1.419, 2.007], [-8.027, 5.676, 2.007], [-4.013, 5.676, 2.007], [0.0, 0.0, 2.007], [0.0, 5.676, 2.007], [-8.027, 4.257, 4.013], [-4.013, 4.257, 4.013], [-8.027, 9.932, 4.013], [0.0, 4.257, 4.013], [-6.02, 8.514, 4.013], [-6.02, 2.838, 4.013], [2.007, 2.838, 4.013], [-2.007, 2.838, 4.013], [-6.02, 7.095, 6.02], [-2.007, 7.095, 6.02], [-10.033, 7.095, 6.02], [-2.007, 1.419, 6.02], [-8.027, 5.676, 6.02], [-4.013, 5.676, 6.02], [0.0, 0.0, 6.02], [0.0, 5.676, 6.02], [-4.05, 4.191, 7.963], [-1.972, 2.903, 7.963], [-8.123, 4.162, 7.972], [-9.938, 8.608, 7.972], [0.059, 4.287, 8.024], [-2.068, 8.482, 8.025], [-7.949, 10.041, 8.109], [-6.1, 8.405, 8.109], [0.067, 5.788, 9.973], [-2.075, 6.98, 9.972], [-4.036, 5.491, 10.004], [-1.985, 1.601, 10.003], [0.116, 0.349, 10.048], [-6.137, 6.746, 10.047], [-8.242, 5.399, 10.069], [-9.819, 7.371, 10.068], [-4.749, 9.707, 12.241], [-9.303, 8.738, 12.24], [-1.814, 2.547, 12.303], [-4.211, 4.544, 12.303], [0.214, 5.22, 12.354], [-2.225, 7.546, 12.354], [-11.272, 5.952, 12.447], [-6.793, 6.815, 12.446], [-7.025, 9.221, 13.636], [-4.487, 7.169, 13.612], [-6.484, 4.323, 13.644], [0.459, 2.768, 13.644], [2.476, 5.599, 13.612], [-4.012, 2.111, 13.698], [-9.032, 6.385, 13.774], [-2.013, 4.98, 13.697], [-4.744, 9.605, 15.207], [-9.306, 8.837, 15.207], [-2.253, 7.469, 15.217], [-4.252, 4.636, 15.212], [-1.772, 2.456, 15.212], [0.244, 5.298, 15.217], [-6.732, 6.775, 15.25], [-11.331, 5.992, 15.25], [-6.508, 4.265, 16.757], [-4.505, 7.109, 16.744], [0.486, 2.828, 16.758], [-7.024, 9.222, 16.764], [2.495, 5.66, 16.744], [-2.015, 4.974, 16.779], [-4.007, 2.119, 16.779], [-9.031, 6.384, 16.804], [-6.759, 6.748, 18.292], [-9.288, 8.871, 18.281], [0.249, 5.308, 18.289], [-2.259, 7.462, 18.289], [-4.761, 9.575, 18.28], [-11.304, 6.022, 18.292], [-1.755, 2.479, 18.29], [-4.268, 4.616, 18.29], [-9.031, 6.386, 19.891], [0.501, 2.83, 19.898], [-2.009, 4.972, 19.895], [-4.513, 7.102, 19.9], [-7.024, 9.223, 19.895], [2.504, 5.67, 19.9], [-4.014, 2.124, 19.895], [-6.523, 4.266, 19.898], [-6.774, 6.741, 21.441], [-9.282, 8.87, 21.44], [0.248, 5.321, 21.442], [-2.257, 7.452, 21.442], [-4.767, 9.578, 21.44], [-11.288, 6.032, 21.441], [-1.759, 2.484, 21.441], [-4.263, 4.613, 21.441], [-4.516, 7.095, 22.981], [-7.025, 9.225, 22.98], [2.507, 5.679, 22.981], [-4.014, 2.13, 22.98], [-6.523, 4.257, 22.98], [-9.031, 6.387, 22.981], [0.501, 2.842, 22.979], [-2.008, 4.968, 22.98], [-6.773, 6.744, 24.52], [-9.282, 8.874, 24.519], [0.248, 5.325, 24.52], [-2.256, 7.454, 24.519], [-4.767, 9.582, 24.52], [-11.289, 6.037, 24.52], [-1.758, 2.486, 24.518], [-4.263, 4.618, 24.518], [-4.516, 7.108, 26.062], [-7.025, 9.229, 26.068], [2.508, 5.673, 26.062], [-4.014, 2.138, 26.064], [-6.518, 4.268, 26.06], [-9.032, 6.391, 26.065], [0.497, 2.837, 26.06], [-2.006, 4.967, 26.065], [-6.768, 6.743, 27.674], [-9.297, 8.867, 27.665], [0.253, 5.323, 27.668], [-2.259, 7.458, 27.666], [-4.752, 9.592, 27.663], [-11.295, 6.039, 27.677], [-1.756, 2.476, 27.669], [-4.264, 4.629, 27.667]]}}], "notes_on_the_results": {"notes": ["in 1 of its 2 cells the two crystals have mixed, so the interface isn't abrupt: the barrier there is that of the mixed layer found, and not of the contact's own crystal and face, and the interface energy includes the heat of that reaction, as far as this thin cell and short search let it go", "the search could add or remove atoms at the chemical potentials given, as if from a reservoir, and the interface energy includes what that gained; had the two crystals been their only source, with pure elements left over, the same cells would give 0.96 J/m², or less if those elements reacted in turn"]}, "run_times": ["structure search with the learned potential PET-MAD, 2 runs (156 to 208 atoms): 608 to 790 s each on 16 vCPUs (AMD EPYC).", "r²SCAN relaxation in our DFT code (156 atoms): 258 s on 16 vCPUs (AMD EPYC).", "r²SCAN single point in our DFT code (156 atoms): 429 s on 60 vCPUs (AMD EPYC).", "r²SCAN relaxation in our DFT code (208 atoms): 215 s on 60 vCPUs (AMD EPYC).", "r²SCAN single point in our DFT code (208 atoms): 302 s on 60 vCPUs (AMD EPYC)."]}